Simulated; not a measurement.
{"formula": "Ba4B11O20F", "space_group": "Cmc2_1", "property": "formation and cohesive energy", "units": {"formation energy": "eV per atom", "cohesive energy": "eV per atom"}, "notes": ["The measured volume is a single paper's, mostly at room temperature, and other papers' can differ from it by 1 or 2%.", "These energies are for 0 K, without zero-point motion, and without spin–orbit coupling unless their method names it.", "The starting structure is a measured one from the Crystallography Open Database, with 72 atoms in the primitive cell.", "A method without structure_from relaxed the crystal itself. Its time sums all of its runs on this crystal, with any search of magnetic orders. A method with structure_from starts from that ground state, whose runs its time leaves out, and so does one with relaxed_again_from, which then relaxes the crystal by its own method. Runs on elements and free atoms, which many crystals share, are mostly left out too. Machines differ, so like runs' times can differ severalfold. K-points are counted before symmetry."], "calculated": {"the local density approximation": [{"method": "LDA", "program": "our DFT code", "notes": ["Its PAW files were made for PBE, and in tests two programs' LDA formation energies typically differed by 0.01 eV per atom, and by 0.02 in oxides."], "values": {"formation energy": -3.012}, "volume_above_measured_percent": -4.1, "vCPU_hours": 1.2, "longest_run": "Our DFT code, LDA single point (72 atoms, 48 k-points): 82 s on 16 vCPUs (Intel Xeon)"}], "GGAs": [{"method": "BLYP", "program": "our DFT code", "values": {"formation energy": -2.806}, "volume_above_measured_percent": 8.1, "vCPU_hours": 1.0, "longest_run": "Our DFT code, BLYP single point with band energies (72 atoms, 12 k-points, bands at 39 k-points): 48 s on 16 vCPUs (AMD EPYC)"}, {"method": "PBE", "program": "VASP 6.6.1", "values": {"formation energy": -2.696}, "volume_above_measured_percent": 4.5}, {"method": "PBE", "program": "our DFT code", "values": {"formation energy": -2.697}, "volume_above_measured_percent": 4.5, "vCPU_hours": 0.99, "longest_run": "Our DFT code, PBE single point with band energies (72 atoms, 16 k-points, bands at 39 k-points): 58 s on 16 vCPUs (Intel Xeon)"}, {"method": "PBEsol", "program": "our DFT code", "values": {"formation energy": -2.77}, "volume_above_measured_percent": 0.1, "vCPU_hours": 0.93, "longest_run": "Our DFT code, PBEsol single point with band energies (72 atoms, 16 k-points, bands at 40 k-points): 39 s on 16 vCPUs (AMD EPYC)"}, {"method": "PBEsol", "program": "VASP 6.6.1", "values": {"formation energy": -2.77}, "volume_above_measured_percent": 0.2}, {"method": "revPBE", "program": "our DFT code", "values": {"formation energy": -2.57}, "volume_above_measured_percent": 8.2, "vCPU_hours": 1.1, "longest_run": "Our DFT code, revPBE single point (72 atoms, 48 k-points): 54 s on 16 vCPUs (Intel Xeon)"}, {"method": "RPBE", "program": "our DFT code", "caution": "Some of these results are doubtful; see the notes after them.", "values": {"formation energy": -2.563}, "volume_above_measured_percent": 9.2, "vCPU_hours": 1.0, "longest_run": "Our DFT code, RPBE single point (72 atoms, 16 k-points, spin-polarised): 53 s on 16 vCPUs (Intel Xeon)", "notes_on_the_results": {"notes": ["Its relaxation moved far from the starting structure, so its bonding may differ from the real crystal's."]}}], "GGAs with dispersion forces": [{"method": "BEEF-vdW", "program": "VASP 6.6.1", "values": {"formation energy": -2.708}, "volume_above_measured_percent": 5.0}, {"method": "optB86b-vdW", "program": "VASP 6.6.1", "values": {"formation energy": -2.835}, "volume_above_measured_percent": 0.2}, {"method": "optB88-vdW", "program": "VASP 6.6.1", "values": {"formation energy": -2.908}, "volume_above_measured_percent": 0.8}, {"method": "PBE+D3", "program": "our DFT code", "values": {"formation energy": -2.738}, "volume_above_measured_percent": 1.5, "vCPU_hours": 1.0, "longest_run": "Our DFT code, PBE+D3 single point with band energies (72 atoms, 16 k-points, bands at 40 k-points): 46 s on 16 vCPUs (AMD EPYC)"}, {"method": "rev-vdW-DF2", "program": "VASP 6.6.1", "values": {"formation energy": -2.827}, "volume_above_measured_percent": 0.6}, {"method": "revPBE+D3", "program": "our DFT code", "values": {"formation energy": -2.649}, "volume_above_measured_percent": 2.4, "vCPU_hours": 1.8, "longest_run": "Our DFT code, revPBE+D3 single point with band energies (72 atoms, 16 k-points, bands at 40 k-points): 1.7 min on 16 vCPUs (Intel Xeon)"}, {"method": "rVV10", "program": "VASP 6.6.1", "values": {"formation energy": -2.82}, "volume_above_measured_percent": 1.9}, {"method": "vdW-DF-cx", "program": "VASP 6.6.1", "values": {"formation energy": -2.787}, "volume_above_measured_percent": -0.1}, {"method": "vdW-DF2", "program": "VASP 6.6.1", "values": {"formation energy": -2.913}, "volume_above_measured_percent": 6.0}, {"method": "vdW-DF3-opt2", "program": "VASP 6.6.1", "values": {"formation energy": -2.857}, "volume_above_measured_percent": -0.1}], "meta-GGAs": [{"method": "LAK", "program": "VASP 6.6.1", "values": {"formation energy": -2.872}, "volume_above_measured_percent": 1.9}, {"method": "MS2", "program": "VASP 6.6.1", "values": {"formation energy": -2.764}, "volume_above_measured_percent": 0.6}, {"method": "revTPSS", "program": "VASP 6.6.1", "notes": ["In our tests this functional took one or more elements, which it isn't run on, to energies that seem too low by over 0.1 eV per atom. A compound could do the same."], "values": {"formation energy": -2.702}, "volume_above_measured_percent": 2.1}, {"method": "r²SCAN", "program": "our DFT code", "values": {"formation energy": -2.901, "cohesive energy": 6.62}, "volume_above_measured_percent": 0.8, "vCPU_hours": 1.2, "longest_run": "Our DFT code, r²SCAN single point with band energies (72 atoms, 16 k-points, bands at 40 k-points): 67 s on 16 vCPUs (AMD EPYC)"}, {"method": "r²SCAN", "program": "VASP 6.6.1", "values": {"formation energy": -2.894, "cohesive energy": 6.58}, "volume_above_measured_percent": 0.9}, {"method": "r²SCAN", "program": "ABINIT 10.8.3", "notes": ["With this program's PAW files, the formation energies of some oxides, nitrides and fluorides lay 0.04 to 0.07 eV per atom from another program's in tests."], "values": {"formation energy": -2.882}, "volume_above_measured_percent": 1.5}, {"method": "r²SCAN+D3", "program": "our DFT code", "values": {"formation energy": -2.922}, "volume_above_measured_percent": -0.5, "vCPU_hours": 1.3, "longest_run": "Our DFT code, r²SCAN+D3 single point with band energies (72 atoms, 16 k-points, bands at 40 k-points): 2.2 min on 16 vCPUs (Intel Xeon)"}, {"method": "r²SCAN+D4", "program": "our DFT code", "values": {"formation energy": -2.923}, "volume_above_measured_percent": -0.3, "vCPU_hours": 1.2, "longest_run": "Our DFT code, r²SCAN+D4 single point (72 atoms, 48 k-points): 85 s on 16 vCPUs (AMD EPYC)"}, {"method": "r²SCAN+rVV10", "program": "our DFT code", "values": {"formation energy": -2.939, "cohesive energy": 6.72}, "volume_above_measured_percent": -1.0, "vCPU_hours": 1.5, "longest_run": "Our DFT code, r²SCAN+rVV10 single point with band energies (72 atoms, 16 k-points, bands at 40 k-points): 1.9 min on 16 vCPUs (AMD EPYC)"}, {"method": "SCAN", "program": "VASP 6.6.1", "values": {"formation energy": -2.93}, "volume_above_measured_percent": 0.1}], "hybrid functionals": [{"method": "B3LYP", "program": "our DFT code", "values": {"formation energy": -2.94}, "volume_above_measured_percent": 4.8, "vCPU_hours": 3.4, "longest_run": "Our DFT code, B3LYP relaxation (72 atoms, 6 k-points, 8 steps): 2.3 min on 32 vCPUs (AMD EPYC)"}, {"method": "HSE06", "program": "our DFT code", "values": {"formation energy": -2.816}, "volume_above_measured_percent": 1.7, "vCPU_hours": 3.8, "longest_run": "Our DFT code, r²SCAN single point with band energies (72 atoms, 16 k-points, bands at 39 k-points): 4.2 min on 16 vCPUs (Intel Xeon)"}, {"method": "HSE06", "program": "VASP 6.6.1", "values": {"formation energy": -2.819}, "volume_above_measured_percent": 1.6}, {"method": "HSE06+D3", "program": "our DFT code", "values": {"formation energy": -2.863}, "volume_above_measured_percent": -1.6, "vCPU_hours": 2.8, "longest_run": "Our DFT code, r²SCAN+rVV10 single point (72 atoms, 6 k-points): 98 s on 4 vCPUs (Intel Xeon)"}, {"method": "HSEsol", "program": "our DFT code", "values": {"formation energy": -2.886}, "volume_above_measured_percent": -1.4, "vCPU_hours": 17, "longest_run": "Our DFT code, HSEsol relaxation (72 atoms, 6 k-points, 9 steps): 27 min on 32 vCPUs (Intel Xeon)"}, {"method": "PBE0", "program": "our DFT code", "values": {"formation energy": -2.823}, "volume_above_measured_percent": 1.6, "vCPU_hours": 2.7, "longest_run": "Our DFT code, r²SCAN single point (72 atoms, 6 k-points): 1.7 min on 4 vCPUs (Intel Xeon)"}, {"method": "r²SCAN0", "program": "our DFT code", "values": {"formation energy": -2.962}, "volume_above_measured_percent": -0.5, "vCPU_hours": 4.9, "longest_run": "Our DFT code, r²SCAN0 relaxation (72 atoms, 6 k-points, 6 steps): 5.4 min on 32 vCPUs (Intel Xeon)"}, {"method": "r²SCANh", "program": "our DFT code", "values": {"formation energy": -2.927}, "volume_above_measured_percent": 0.3, "vCPU_hours": 2.3, "longest_run": "Our DFT code, r²SCANh relaxation (72 atoms, 6 k-points, 6 steps): 68 s on 32 vCPUs (AMD EPYC)"}]}, "without_a_value": [{"methods": ["AM05 in VASP"], "why": "It ran, and gave no value of this that we count. Its report says: Elemental O couldn't be calculated in AM05, so there is no formation energy."}, {"methods": ["r²SCAN-L in VASP"], "why": "Our set-up doesn't run it."}, {"methods": ["OFR2 in VASP"], "why": "Our set-up doesn't run it."}]}